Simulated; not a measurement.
{"material": "amorphous Zr₅₀Ni₂₄B₁₉Ir₇", "family": "amorphous metals", "design": {"base": "Zr", "second": "Ir", "second_percent": 7, "third": "B", "third_percent": 19, "fourth": "Ni", "fourth_percent": 24}, "nominal_atomic_percent": {"B": 19.0, "Ir": 7.0, "Ni": 24.0, "Zr": 50.0}, "method": "One cell of this glass, which learned potentials quenched from the melt and DFT then relaxed. One cell's values scatter about the glass's. So fast a quench leaves more disorder than a real glass has, and the composition may really crystallise or unmix. VASP then calculated the cells in r²SCAN at one k-point, without spin. A cell counts as relaxed if no force is over 0.15 eV/Å. For the moduli, our DFT code relaxed the atoms of this cell further, to a tolerance of 0.01 eV/Å, in r²SCAN at one k-point, at VASP's volume and with spin treated as in VASP. No atom moved by more than 0.05 Å. Our DFT code then relaxed the atoms again under each of six strains, at ±1%. A cell gives no moduli if an atom then moves by over 0.15 Å. One k-point is coarse for a metal, so a finer mesh could move the moduli either way. The moduli are Voigt's averages, an upper bound. Neighbours are counted within the mean of their solid-angle shells (but within 0.4 Å of the sum of their covalent radii for a pair of B or P with B, Si, P or Ge), and their means are over the atoms. The mean bond length averages each kind of bond's median. The formation energy is from the elements' crystals and molecules, whose runs had their own cutoff and k-meshes, with no correction.", "check_against_measurements": {"summary": "Against measurements on amorphous metals, this method's mean error, and its root-mean-square error in a change, were: density 3% high and 9% (31 cases); Young's modulus 9% low and 17% (58 cases, and 2 with no value). Over amorphous materials of all sorts, they were 1% high and 2% for 50 bond lengths, and 1% high and 13% for 53 coordination numbers. No formation energy or thermal conductivity was compared. Magnetisations were compared almost only for alloys rich in Fe, Co and Ni. The spins start parallel, so a dilute alloy can keep a moment here and really be no ferromagnet, as Co₄₅Y₅₅ did, with 0.12 T. Moduli for which DFT relaxed the atoms under strain, as here, weren't compared with measurements. In those that were, a learned potential proposed how the atoms shift, which relaxes them less fully, and so gives stiffer values. So this record's method is probably further below measured moduli, on average, than that comparison shows.", "properties": {"density": {"bar": "missed, with an error in a change of 9%, against a bar of 5.5% and 80% for predicting no change", "least_change_taken_as_resolved": "10%"}, "Young's modulus": {"bar": "unchecked", "least_change_taken_as_resolved": "22%"}}}, "atoms_in_the_cell": {"B": 19, "Ir": 7, "Ni": 24, "Zr": 50}, "density_g_per_cm3": 7.784, "youngs_modulus_gpa": 79.735, "mean_coordination": 11.72, "mean_bond_length_angstrom": 2.815, "formation_energy_ev_per_atom": -0.401, "bulk_modulus_gpa": 140.286, "shear_modulus_gpa": 28.37, "failures": [], "structure_from_the_learned_potential": {"cubic_cell_side_angstrom": 11.747, "positions_angstrom": {"B": [[3.851, 4.365, 3.521], [1.305, 6.947, 4.539], [6.914, 9.206, 11.623], [8.276, 9.217, 3.606], [11.449, 10.783, 7.142], [1.653, 6.359, 8.751], [0.832, 8.292, 5.52], [0.613, 10.083, 2.834], [7.177, 3.269, 4.891], [4.172, 1.531, 6.097], [6.695, 6.796, 8.154], [11.533, 11.15, 8.761], [3.359, 0.129, 5.596], [0.002, 6.59, 1.193], [2.162, 3.366, 0.022], [10.182, 2.652, 2.545], [8.191, 10.226, 0.515], [8.157, 10.893, 4.036], [6.736, 4.748, 4.405]], "Ir": [[1.781, 6.529, 6.639], [1.691, 1.49, 0.937], [4.252, 8.479, 2.711], [8.366, 8.102, 6.832], [4.352, 11.483, 9.631], [5.34, 0.766, 2.128], [7.179, 5.411, 1.163]], "Ni": [[11.362, 1.376, 9.387], [3.974, 7.014, 10.883], [9.812, 3.828, 6.353], [1.717, 6.254, 2.62], [6.023, 7.783, 1.051], [1.994, 8.754, 3.799], [2.946, 3.882, 1.773], [4.236, 10.655, 4.29], [4.826, 11.289, 6.876], [3.326, 9.321, 8.805], [11.106, 3.256, 4.427], [8.807, 3.428, 1.366], [0.316, 10.956, 1.027], [6.321, 4.69, 8.605], [0.061, 3.806, 10.543], [5.81, 7.328, 6.394], [8.662, 1.357, 9.605], [1.881, 7.998, 10.11], [6.787, 0.03, 8.104], [8.575, 9.063, 10.536], [8.974, 7.458, 4.364], [11.52, 6.244, 9.456], [8.167, 11.645, 6.082], [2.933, 4.365, 7.926]], "Zr": [[6.809, 11.531, 10.693], [0.173, 1.11, 3.156], [1.165, 10.849, 5.101], [2.87, 11.055, 2.128], [4.128, 6.713, 8.257], [6.458, 10.101, 2.258], [2.108, 11.545, 7.838], [9.116, 7.06, 8.991], [8.574, 7.876, 1.371], [6.579, 9.582, 5.452], [6.008, 3.423, 2.581], [10.048, 11.191, 10.881], [7.682, 2.3, 7.217], [9.921, 5.385, 11.743], [7.169, 3.306, 10.9], [6.046, 0.892, 4.761], [4.844, 3.846, 5.762], [1.613, 10.988, 10.68], [3.291, 1.936, 3.622], [10.735, 1.25, 6.905], [6.593, 6.616, 10.613], [1.555, 5.738, 11.301], [7.757, 5.397, 6.395], [10.795, 6.526, 5.963], [3.839, 6.624, 4.662], [8.013, 0.988, 1.479], [6.637, 6.966, 3.602], [0.304, 4.134, 1.895], [10.057, 9.829, 5.364], [1.933, 2.141, 6.297], [1.967, 2.331, 9.598], [1.625, 4.504, 4.658], [10.784, 1.979, 0.188], [9.01, 4.79, 3.538], [4.191, 1.581, 11.689], [11.135, 8.335, 11.261], [4.206, 4.393, 10.369], [6.129, 9.159, 8.672], [4.452, 9.462, 11.471], [9.0, 1.543, 4.349], [3.372, 9.107, 6.264], [0.363, 4.316, 7.722], [11.251, 7.818, 3.187], [0.493, 8.757, 8.012], [9.136, 10.386, 8.218], [9.63, 3.709, 9.106], [9.885, 10.548, 2.299], [4.854, 2.041, 8.421], [1.857, 8.437, 1.144], [4.303, 5.983, 1.458]]}}, "structure_relaxed_by_dft": {"cubic_cell_side_angstrom": 11.707, "positions_angstrom": {"B": [[3.8, 4.317, 3.378], [1.333, 6.961, 4.771], [6.937, 9.005, 11.534], [8.531, 9.092, 3.557], [11.562, 10.987, 7.151], [2.174, 6.87, 9.063], [0.758, 8.339, 5.616], [0.601, 10.079, 2.862], [7.303, 3.089, 4.897], [4.369, 1.47, 5.954], [6.882, 7.141, 8.067], [0.052, 11.503, 8.756], [3.516, 0.05, 5.533], [11.408, 6.595, 1.368], [1.794, 3.345, 11.573], [10.133, 2.582, 2.649], [8.41, 9.806, 0.249], [8.188, 10.827, 3.899], [6.867, 4.558, 4.413]], "Ir": [[1.777, 6.715, 6.959], [1.639, 1.496, 0.972], [4.313, 8.433, 2.801], [8.412, 8.328, 7.076], [4.242, 11.364, 9.721], [5.437, 0.674, 1.8], [7.073, 5.247, 0.989]], "Ni": [[10.763, 1.667, 9.309], [3.682, 6.913, 10.526], [9.722, 3.842, 6.428], [1.617, 6.258, 2.744], [6.008, 7.615, 1.014], [1.973, 8.68, 3.847], [2.771, 3.896, 1.624], [4.387, 10.591, 4.156], [5.219, 11.288, 6.635], [3.164, 8.764, 8.755], [11.149, 3.253, 4.52], [8.836, 3.486, 1.437], [0.353, 11.01, 1.061], [6.157, 4.307, 8.482], [0.136, 3.978, 10.271], [5.979, 7.296, 6.2], [8.389, 1.434, 9.956], [1.562, 8.27, 10.435], [6.716, 0.205, 8.469], [8.365, 9.028, 10.041], [8.71, 7.417, 4.658], [0.083, 6.475, 9.179], [7.889, 11.324, 6.184], [3.007, 4.332, 7.464]], "Zr": [[6.61, 11.417, 10.969], [0.201, 1.096, 3.196], [1.242, 10.825, 5.112], [2.939, 10.966, 2.09], [4.466, 6.477, 7.954], [6.568, 9.959, 2.13], [2.43, 11.255, 7.795], [9.269, 6.846, 9.014], [8.553, 7.634, 1.467], [6.579, 9.407, 5.177], [6.048, 3.382, 2.555], [10.0, 11.324, 10.862], [7.672, 2.142, 7.215], [9.846, 5.324, 0.003], [6.825, 3.244, 10.879], [6.159, 0.806, 4.462], [4.895, 3.764, 5.579], [1.566, 10.848, 10.667], [3.316, 1.909, 3.49], [11.02, 1.487, 6.784], [6.5, 6.556, 10.415], [1.292, 5.883, 11.416], [7.695, 5.377, 6.491], [10.715, 6.564, 6.133], [3.787, 6.566, 4.583], [8.208, 1.037, 1.649], [6.525, 6.627, 3.488], [0.234, 4.181, 2.062], [10.073, 9.951, 5.428], [2.164, 2.061, 6.292], [1.631, 1.956, 9.445], [1.653, 4.53, 4.768], [10.87, 2.175, 0.187], [9.114, 4.744, 3.695], [3.966, 1.743, 11.621], [10.8, 8.405, 11.373], [3.644, 4.382, 10.055], [5.897, 9.357, 8.41], [4.354, 9.219, 11.38], [9.075, 1.432, 4.541], [3.416, 9.012, 6.109], [0.495, 4.346, 7.726], [11.118, 7.847, 3.412], [0.312, 8.879, 8.08], [9.239, 10.822, 8.246], [9.423, 3.804, 9.046], [9.929, 10.375, 2.164], [4.766, 2.018, 8.379], [1.703, 8.431, 1.301], [4.189, 5.918, 1.273]]}}, "run_times": ["tight r²SCAN relaxation in our DFT code, 6 runs (100 atoms): 32 to 142 s each on 16 vCPUs (AMD EPYC).", "r²SCAN relaxations in our DFT code at a strain of each sign, 24 runs (100 atoms): 84 to 256 s each on 16 vCPUs (AMD EPYC, Intel Xeon)."]}